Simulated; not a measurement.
{"formula": "CuUO4", "space_group": "P2_1/c", "property": "lattice thermal conductivity", "of": {"temperature_K": 600}, "method": {"name": "the phonons' Boltzmann equation with three-phonon, four-phonon and isotope scattering but none by spins, and wave-like tunnelling between branches, on forces from r²SCAN", "program": "The DFT code, phono3py 4.13 and FourPhonon 1.3, with our own scripts for the force constants", "known_error": "In our test of r²SCAN near 300 K on 7 crystals with such strongly damped phonons, it was typically a factor of 1.4 from the measured value, and mostly too low. None of those was a metal or a magnet, or held hydrogen."}, "notes": ["The crystal is taken as perfectly ordered, and any mixing of its elements on one kind of site, as in a solid solution, would usually lower the conductivity, and greatly if their masses differ widely.", "The conductivity is a mean over directions, for the perfect lattice as it is at 0 K, whether or not that survives to this temperature.", "The force constants were fitted to the forces in 58 randomly displaced supercells, with Born charges found by perturbation theory with PBEsol+U, on the crystal as relaxed in that, with a U of 7 eV on Cu.", "The strongest bonds set the cubic forces' share, which says little of a loosely held atom.", "The carriers' medians are weighted by the heat that each mode carries, and that of the free path needn't be the product of the other two. These medians follow whichever modes still carry the heat, so more scattering can raise them.", "Branches are counted from the lowest at each wavevector.", "The phonons' mesh has 891 wavevectors, and a listed mode's share of the heat is that of all its equivalent wavevectors together. The modes nearest Γ also stand for the longer waves that the mesh misses, so their shares, and those of the lowest frequencies, depend on the mesh.", "Tunnelling between branches is in the conductivity, and is left out of the shares of the heat and of the medians.", "An element's sites are numbered in the order in which the structure lists them.", "The heat capacity and the diffusivity too are the vibrations' alone.", "Wavevectors q are in the reciprocal axes of the conventional cell.", "The vibrations are calculated without spin–orbit coupling, which can shift them with such heavy atoms.", "The remaining notes are on the crystal's structure and ground state.", "r²SCAN can choose the wrong magnetic order, or give one to a crystal that really has none."], "caution": "Some of these results are doubtful; see the notes after them.", "structure": {"cell": {"a": 5.454, "b": 4.976, "c": 6.232, "beta": 111.58}, "sites": [["Cu", "2a", 0, 0, 0], ["U", "2d", 0.5, 0, 0.5], ["O", "4e", 0.1871, 0.2067, 0.4242], ["O", "4e", 0.3302, 0.6813, 0.6603]], "relaxed_in": "r²SCAN", "starting_structure": "a calculated one from the Materials Project"}, "values": {"conductivity_W_per_m_K": 3.9, "conductivity_by_axis_W_per_m_K": {"a": 4.6, "b": 3.7, "c": 3.5}, "principal_conductivities_W_per_m_K": [3.2, 3.7, 4.7], "isotopically_pure_conductivity_W_per_m_K": 3.9, "conductivity_in_100_nm_grains_W_per_m_K": 3.1, "conductivity_by_axis_within_one_100_nm_grain_W_per_m_K": {"a": 3.8, "b": 3.0, "c": 2.8}, "frequency_below_which_heat_is_carried_in_100_nm_grains_cm-1": {"50%": 67, "90%": 253}, "percent_of_heat_by_the_lowest_three_branches_in_100_nm_grains": 68, "lattice_thermal_diffusivity_mm2_per_s": 1.3, "isochoric_heat_capacity_MJ_per_m3_K": 2.97, "heat_carriers": {"median_free_path_nm": 16, "median_speed_km_per_s": 2.5, "median_lifetime_ps": 5.8, "percent_of_heat_capacity_that_carries_half_the_heat": 1.4}, "frequency_below_which_heat_is_carried_cm-1": {"50%": 57, "90%": 191}, "percent_of_heat_by_frequency_cm-1": {"0 to 50": 42, "50 to 100": 37, "100 to 150": 9, "150 to 200": 3, "200 to 250": 2, "250 to 300": 1, "300 to 350": 1, "350 to 400": 1, "over 400": 5}, "percent_of_heat_by_branch": {"1": 32, "2": 27, "3": 16, "4": 5, "5": 2, "6": 2, "7 to 36": 17}, "modes_that_carry_the_most_heat": [{"branch": 1, "at": "q = (1/9, 1/11, 0)", "equivalent_wavevectors": 4, "frequency_cm-1": 22, "speed_km_per_s": 2.9, "lifetime_ps": 33, "percent_of_heat": 1.6}, {"branch": 1, "at": "q = (0, 0, 1/9)", "equivalent_wavevectors": 2, "frequency_cm-1": 13, "speed_km_per_s": 2.3, "lifetime_ps": 94, "percent_of_heat": 1.5}, {"branch": 3, "at": "q = (0, 0, 1/9)", "equivalent_wavevectors": 2, "frequency_cm-1": 29, "speed_km_per_s": 4.5, "lifetime_ps": 24, "percent_of_heat": 1.4}, {"branch": 2, "at": "q = (0, 0, 1/9)", "equivalent_wavevectors": 2, "frequency_cm-1": 17, "speed_km_per_s": 3.0, "lifetime_ps": 54, "percent_of_heat": 1.4}, {"branch": 1, "at": "q = (1/9, 1/11, −1/9)", "equivalent_wavevectors": 4, "frequency_cm-1": 16, "speed_km_per_s": 2.5, "lifetime_ps": 42, "percent_of_heat": 1.4}, {"branch": 1, "at": "q = (0, 1/11, 0)", "equivalent_wavevectors": 2, "frequency_cm-1": 15, "speed_km_per_s": 2.5, "lifetime_ps": 68, "percent_of_heat": 1.2}, {"branch": 2, "at": "q = (1/9, 1/11, −1/9)", "equivalent_wavevectors": 4, "frequency_cm-1": 25, "speed_km_per_s": 2.5, "lifetime_ps": 34, "percent_of_heat": 1.2}, {"branch": 3, "at": "q = (1/9, 0, 0)", "equivalent_wavevectors": 2, "frequency_cm-1": 37, "speed_km_per_s": 5.0, "lifetime_ps": 14, "percent_of_heat": 1.1}], "heat_capacity_weighted_anharmonic_linewidth_percent_of_frequency": 4.1, "cubic_forces_at_classical_thermal_displacements_percent_of_harmonic": 22, "four_phonon_percent_of_heat_carrying_phonons_scattering": 11, "tunnelling_percent_of_conductivity": 11}, "ground_state": {"method": "r²SCAN", "program": "dft", "energy_above_hull_meV_per_atom": 9, "magnetic_order": "antiferromagnetic"}, "notes_on_the_results": {"notes": ["The direction of the lowest principal value lies 7° from the normal to a and b.", "The forces are those of the antiferromagnetic state that was calculated, at 0 K. Its spins then have less symmetry than the crystal, so the fit averages the force constants over their domains, and misses the harmonic forces by 0.3%. Heat that the spins carry is left out, and so is their scattering of phonons. That scattering would lower the lattice's part, above all where the spins are disordered. In our test at 300 K, MnF₂, MnO and MnTe, and NiO and Fe₂O₃ with a U, came out at 0.7 to 1.4 times their measured conductivities, but Cr₂O₃ at 3.4 times.", "The conductivity would be 12% higher without four-phonon scattering, and unchanged in the relaxation-time approximation.", "Our own correction for the longest sound waves, which phono3py's mesh samples poorly, gives 9% of the conductivity.", "The grains' walls are taken to scatter every phonon. The conductivity in grains includes 0.41 W/(m K) of tunnelling, which was calculated again with the walls' scattering added to the modes' widths. The values by axis within one grain include tunnelling.", "Tunnelling isn't calculated again for the mean values without four-phonon scattering and with one isotope of each element, but is held at 0.41 W/(m K).", "By the fitted force constants, the lowest optical mode at Γ is 79 cm⁻¹, with 57% of its kinetic energy on U, 32% on Cu and 10% on O; and the lowest mode of the waves that double the cell, at q = (1/2, 0, 0), is 46 cm⁻¹, moving the atoms mostly along c, with 81% of its kinetic energy on U and 19% on O (10% on O1). A mode can be low because its atoms are heavy, so these shares needn't show which atom is held most loosely.", "At 600 K its phonons are strongly damped. Heat then also shifts their frequencies, which is left out, and can change the value by a third or more.", "A separate calculation of its harmonic spectrum, by frozen waves, found no imaginary mode at its own wavevectors.", "The remaining notes are on the crystal's structure and ground state.", "Without a U, the gap in r²SCAN of a compound with moments on an open d shell can be several times too narrow."]}, "run_times": {"this_property": ["Drawing of randomly displaced supercells: 2 s on 4 vCPUs (AMD EPYC).", "r²SCAN single point, 62 runs (spin-polarised): from 24 s (72 atoms, 6 k-points) to 3.6 min (120 atoms, 18 k-points) on 16 vCPUs (AMD EPYC), summing to 72 min.", "PBEsol+U single point, 3 runs (24 atoms, spin-polarised): from 18 s (36 k-points) to 93 s (150 k-points) on 16 vCPUs (AMD EPYC), summing to 2.4 min.", "PBEsol+U single point, 2 runs (24 atoms, 3×3×3 k-mesh, spin-polarised, light settings): 21 to 32 s each on 4 vCPUs (AMD EPYC).", "PBEsol+U search for the lowest filling of the orbitals, 2 runs (24 atoms, 12 k-points, spin-polarised, light settings): 22 to 26 s each on 4 vCPUs (AMD EPYC).", "PBEsol+U relaxation (24 atoms, 36 k-points, spin-polarised, 10 steps): 1.8 min on 16 vCPUs (AMD EPYC).", "PBEsol+U single point with band energies, 2 runs (24 atoms, 150 k-points, spin-polarised): 95 s (bands at 75 k-points) and 2.4 min (bands at 156 k-points) on 16 vCPUs (AMD EPYC).", "PBEsol+U DFPT permittivity and Born charges with their ground state (24 atoms, 80 k-points, 96-point k-mesh for the field's response in a reduced basis, spin-polarised): 10 min on 16 vCPUs (AMD EPYC).", "phono3py and FourPhonon, phonon Boltzmann transport with three-phonon scattering and randomly sampled four-phonon processes, after a fit of force constants to given forces (12 atoms, 891 three-phonon q-points): 6.9 min on 16 vCPUs (Intel Xeon).", "Together these used 26 vCPU-hours."]}}